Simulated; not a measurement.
{"formula": "NaUI4Cl2", "space_group": "C2", "property": "lattice thermal conductivity", "of": {"temperature_K": 300}, "method": {"name": "the phonons' Boltzmann equation with three-phonon, four-phonon and isotope scattering but none by spins, and wave-like tunnelling between branches, on forces from r²SCAN+U", "program": "The DFT code, phono3py 4.13 and FourPhonon 1.3, with our own scripts for the force constants", "known_error": "In our tests near 300 K, some in PBEsol, crystals that were too anharmonic for this method or had imaginary modes came out at 0.3 to 4 times the measured value."}, "notes": ["I and Cl are ordered here on sites with like surroundings, over which a real sample may mix them at random. The conductivity is the ordered model's. Scattering by disorder is left out, so the disordered alloy's may be several times lower, above all where it mixes unlike masses.", "The forces are those of the antiferromagnetic state that was calculated, at 0 K. Heat that the spins carry is left out, and so is their scattering of phonons. That scattering would lower the lattice's part, above all where the spins are disordered. In our test at 300 K, MnF₂, MnO and MnTe, and NiO and Fe₂O₃ with a U, came out at 0.7 to 1.4 times their measured conductivities, but Cr₂O₃ at 3.4 times.", "An element's sites are numbered in the order in which the structure lists them.", "Wavevectors q are in the reciprocal axes of the conventional cell. After ≡ comes the shortest equivalent one.", "The vibrations are calculated without spin–orbit coupling, which can shift them with such heavy atoms.", "The remaining notes are on the crystal's structure and ground state.", "The ground state's moments on uranium are the spins alone, without the orbital moments that spin–orbit coupling brings. The real moments on uranium, and their order, may be quite different, or they may vanish.", "In our tests on UO₂, CeO₂ and CeF₃, the gap in r²SCAN+U was about 1 to 3 eV too narrow (against the measured gaps in Chen and Kaltsoyannis, J. Phys. Chem. C 126, 11426, 2022; Lukens et al., Chemical Science, 2023; and Itoh et al., Journal of Luminescence, 2009).", "With spin–orbit coupling a gap in r²SCAN+U is usually too narrow, so it needn't be nearer the real one than the gap without.", "r²SCAN+U can choose the wrong magnetic order, or give one to a crystal that really has none."], "caution": "Some of these results are doubtful; see the notes after them.", "structure": {"cell": {"a": 7.584, "b": 12.308, "c": 7.458, "beta": 112.79}, "sites": [["Na", "2a", 0, 0, 0], ["U", "2b", 0, 0.217, 0.5], ["I", "4c", 0.2353, 0.209, 0.268], ["I", "4c", 0.2495, 0.0464, 0.7497], ["Cl", "4c", 0.2162, 0.3611, 0.721]], "relaxed_in": "r²SCAN+U (U = 1 eV on uranium)", "starting_structure": "a calculated one, made by putting other elements into a structure from the Materials Project or the Crystallography Open Database and relaxing it with the learned potential PET-OMat"}, "values": {"conductivity_W_per_m_K": null}, "ground_state": {"method": "r²SCAN+U", "program": "dft", "energy_above_hull_meV_per_atom": 56, "magnetic_order": "antiferromagnetic"}, "notes_on_the_results": {"notes": ["The conductivity isn't settled, since at 300 K the calculated widths of its phonons are on average 15.8% of their frequencies, counting none as over 100%, and we trust this perturbation theory only up to 8%. Without four-phonon scattering, whose calculated rates are unsure once they are so high, the mean width would be 6.2%. The fitted force constants give no imaginary phonon.", "The solution itself came to 0.20 W/(m K), as a mean over directions. That and the figures below may be far off, and count as no values. In our tests, crystals that were too anharmonic mostly came out at 0.4 to 0.9 times their measured conductivities, but CuI at 4 times. The force constants were fitted to the forces in 84 randomly displaced supercells, without the long-range forces of Born charges, which couldn't be calculated.", "By direction, the solution came to 0.17 W/(m K) along a, 0.16 along b and 0.25 along c, and its principal values are 0.16, 0.17 and 0.26. The lowest lies along b.", "The heat capacity is 1.01 MJ/(m³ K). In displacements as large as classical thermal motion's, the cubic forces are 24% of the harmonic ones. The strongest bonds set that figure, which says little of a loosely held atom. Over all the modes, most of which carry little heat, the phonons' widths are on average 15.8% of their frequencies, and would be 6.2% without four-phonon scattering. Four-phonon collisions make 32% of the scattering of those that carry the heat.", "Half of the heat is carried by phonons below 16 cm⁻¹, and nine tenths below 54, in a spectrum that reaches 303 and whose widest gap runs from 173 to 275. Half is carried by free paths of over 4.0 nm, in modes that hold 1.6% of the heat capacity. Half is carried by phonons that are faster than 0.88 km/s, and half by those that live longer than 4.2 ps. These medians follow whichever modes still carry the heat, so more scattering can raise them.", "By frequency, in steps of 20 cm⁻¹ from zero, the shares of the heat are 65, 21, 6, 2, 0, 0 and 1%, with 4% above 140. By branch, counted from the lowest at each wavevector, the first 6 carry 22, 27, 28, 5, 2 and 3%, and the other 18 together 13%.", "These are the 8 modes with the largest shares of the heat on this mesh of 1,386 wavevectors, each with its number of equivalent wavevectors, its frequency, speed and lifetime, and their joint share: branch 3 at q = (0, 0, 1/11), ×2, 9 cm⁻¹, 2.0 km/s, 25 ps, 2.7%; branch 3 at q = (0, 1/7, 0), ×2, 8 cm⁻¹, 2.0 km/s, 25 ps, 2.6%; branch 2 at q = (1/9, 0, −1/11), ×2, 5 cm⁻¹, 1.1 km/s, 35 ps, 1.4%; branch 3 at q = (0, 1/7, 1/11), ×4, 11 cm⁻¹, 1.7 km/s, 10 ps, 1.4%; branch 3 at q = (1/9, 1/7, −1/11), ×4, 10 cm⁻¹, 1.6 km/s, 11 ps, 1.3%; branch 2 at q = (0, 1/7, 1/11), ×4, 7 cm⁻¹, 1.1 km/s, 22 ps, 1.3%; branch 2 at q = (1/9, 1/7, 0), ×4, 7 cm⁻¹, 1.1 km/s, 21 ps, 1.2%; branch 3 at q = (1/9, 0, 0), ×2, 10 cm⁻¹, 1.9 km/s, 11 ps, 1.2%. The modes nearest Γ also stand for the longer waves that the mesh misses, so their shares, and those of the lowest frequencies, depend on the mesh. The four-phonon rates are sampled at random, so the lifetime and share of a mode that is scattered mostly that way can be far off.", "It would be 37% higher without four-phonon scattering, the same with one isotope of each element, and 1% lower by relaxation times, which treat every collision as resisting the flow. Tunnelling between modes gives 40% of it, or 0.08 W/(m K), which is left out of the shares of the heat above. Our own correction for the longest sound waves, which phono3py's mesh samples poorly, gives 6% of the conductivity. In grains of 100 nm, whose walls scatter every phonon, it is 0.19 W/(m K), or 95% as much. That includes 0.08 W/(m K) of tunnelling, which was calculated again with the walls' scattering added to the modes' widths. Of the heat in those grains, tunnelling aside, half is carried below 16 cm⁻¹ and nine tenths below 55, and the lowest three branches carry 75%. With tunnelling, the conductivity within such a grain is 0.16 W/(m K) along a, 0.16 along b and 0.23 along c. Tunnelling isn't calculated again for the mean values without four-phonon scattering and with one isotope of each element, but is held at 0.08 W/(m K).", "By the fitted force constants, the lowest optical mode at Γ is 22 cm⁻¹, with 76% of its kinetic energy on I (63% on I2 and 13% on I1) and 20% on Cl; and the lowest mode of the waves that double the cell, at the zone-boundary point q = (1, 0, 0) ≡ (0, 1, 0), is 8 cm⁻¹, with 82% of its kinetic energy on I (64% on I2 and 18% on I1) and 13% on Cl. Under 40 cm⁻¹ the fit can be off by tens of cm⁻¹, and can hide a weak instability. A mode can be low because its atoms are heavy, so these shares needn't show which atom is held most loosely.", "At 300 K its phonons are strongly damped. Heat then also shifts their frequencies, which is left out, and can change the value by a third or more.", "In its harmonic spectrum, by frozen waves, a mode at Γ or on the zone's boundary is too soft, beside the calculation's noise, to be sure of its frequency or that it's real.", "The remaining notes are on the crystal's structure and ground state.", "The spins lie 7.2 Å or more apart and hardly couple, so they would be paramagnetic at all but the lowest temperatures."]}, "run_times": {"this_property": ["Drawing of randomly displaced supercells: 1 s on 4 vCPUs (AMD EPYC).", "r²SCAN+U single point, 88 runs (spin-polarised): from 3.7 min (48 atoms, 4 k-points) to 1.8 h (80 atoms, 4 k-points) on 16 vCPUs, summing to 27 h.", "r²SCAN+U single point, 2 runs (80 atoms, 2×2×2 k-mesh, spin-polarised): 26 to 33 min each on 32 vCPUs (Intel Xeon).", "PBEsol+U single point, 4 runs (16 atoms, spin-polarised): from 39 s (8 k-points, light settings) to 3.9 min (16 k-points) on 4 vCPUs (Intel Xeon), summing to 7.0 min.", "PBEsol+U single point (16 atoms, 8 k-points, spin-polarised, light settings): 2.0 min on 16 vCPUs (Intel Xeon).", "PBEsol+U search for the lowest filling of the orbitals, 2 runs (16 atoms, 4 k-points, spin-polarised, light settings): 3.8 to 5.8 min each on 4 vCPUs (Intel Xeon).", "PBEsol+U relaxation, with its SCF unconverged, 2 runs (16 atoms, spin-polarised): 11 min (64 k-points, 1 step) and 20 min (30 k-points, 10 steps) on 16 vCPUs (Intel Xeon).", "PBEsol+U relaxation, 3 runs (16 atoms, spin-polarised): from 21 min (64 k-points, 6 steps) to 55 min (30 k-points, 21 steps) on 16 vCPUs (Intel Xeon), summing to 2.1 h.", "PBEsol+U single point with band energies (16 atoms, 160 k-points, bands at 129 k-points, spin-polarised): 7.6 min on 16 vCPUs (Intel Xeon).", "phono3py and FourPhonon, phonon Boltzmann transport with three-phonon scattering and randomly sampled four-phonon processes, after a fit of force constants to given forces (8 atoms, 1,386 three-phonon q-points): 7.1 min on 16 vCPUs (AMD EPYC).", "Together these used 509 vCPU-hours."]}}